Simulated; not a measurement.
{"formula": "CrFeSi", "space_group": "Cmmm", "property": "orbital make-up of the electronic states", "method": {"name": "r²SCAN, with Löwdin's projections of the states", "program": "our DFT code", "known_error": "In our tests on 61 crystals, our DFT code and VASP agreed within 0.05 eV on a centre and 1 point on a share nine times in ten, but another choice of orbitals often changes a share by 10 to 60% of itself, and typically moves a centre by 0.1 eV, or by 0.3 for an early metal's d and 0.7 for a metal's p."}, "notes": ["Our DFT code projects the states on free atoms' orbitals, made orthogonal by Löwdin's method, and our own script averages over energy, so counts and shares are approximate.", "A shell's centre is the mean energy of the middle 80% of its filled states, over all its element's atoms, and its marks are the means around their 10% and 90% points. Its count includes its share of the bonds, so a formally empty shell has one too.", "Energies are from the Fermi level, and states are counted down to −12 eV, or −17 for Cr 3d and Si 3p. A shell may have gaps between its marks, so its centre is a mean and needn't be a level. Weight in a distant band can pull a mark far out, and the centre too.", "Densities of states are of both spins, and are converged to about 5%, except beside narrow peaks and in dips. Those at the Fermi level are averaged over about 0.1 eV, so beside a steep edge they take in its tail.", "The rest of the states lies in shells that aren't named, such as most elements' outer s, or in no orbital, as between the atoms. Most metals' empty p shells aren't projected on, so their neighbours' counts and shares take in part of that weight.", "The remaining notes are on the crystal's structure and ground state.", "r²SCAN puts the magnetic metals Cr, Fe and Co too low in energy beside many of their compounds, so one that has been made can seem unstable, most of all where that element is among its competing phases.", "r²SCAN can give a metal moments that are too large, or that the real one lacks, and can choose the wrong order."], "values": {"filled_shells": {"Cr 3d": {"electrons_per_atom": 5.2, "centre_eV": -2.51, "lower_mark_eV": -4.8, "upper_mark_eV": -0.7}, "Fe 3d": {"electrons_per_atom": 7.1, "centre_eV": -1.93, "lower_mark_eV": -4.6, "upper_mark_eV": -0.5}, "Si 3p": {"electrons_per_atom": 2.9, "centre_eV": -4.9, "lower_mark_eV": -8.6, "upper_mark_eV": -1.9}}, "states_at_the_fermi_level_per_eV_per_atom": 0.48, "mean_states_per_eV_per_atom_in_ranges_from_the_fermi_level": {"−1.5 to 0 eV": 1.12, "−0.3 to 0 eV": 0.64, "0 to 0.3 eV": 0.52, "0 to 1.5 eV": 0.53}, "shares_at_the_fermi_level_percent": {"Fe 3d": 50, "Cr 3d": 36, "Si 3p": 5, "the rest": 8}, "states_at_the_fermi_level_per_eV_per_atom_of_its_element": {"Cr 3d": 0.53, "Fe 3d": 0.72, "Si 3p": 0.076}}, "structure": {"cell": {"a": 3.822, "b": 12.009, "c": 2.88}, "sites": [["Cr", "2a", 0, 0, 0], ["Cr", "2c", 0.5, 0, 0.5], ["Fe", "4i", 0, 0.3294, 0], ["Si", "4j", 0, 0.169, 0.5]], "relaxed_in": "r²SCAN", "starting_structure": "a calculated one from the Alexandria database"}, "ground_state": {"method": "r²SCAN", "program": "our DFT code", "energy_above_hull_meV_per_atom": 106, "magnetic_order": "antiferromagnetic"}, "notes_on_the_results": {"notes": ["Within 1.5 eV of the Fermi level the density of states, per eV and atom and averaged over about 0.1 eV, is highest (1.56) at −1.00 eV. It stays above half of that from −2.98 to −0.28 eV, which reaches beyond those 1.5 eV. Within 1.5 eV of the Fermi level it is lowest (0.25) at +0.65 eV."]}, "run_times": {"this_property": ["Our DFT code, r²SCAN single point with density of states (12 atoms, 324 k-points, 2,346-point k-mesh for the density of states, spin-polarised): 29 s on 16 vCPUs (AMD EPYC)."]}}